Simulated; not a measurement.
{"formula": "Y2PdPt", "space_group": "P2_1/m", "property": "electric field gradients and quadrupole couplings", "method": {"name": "r²SCAN", "program": "our DFT code", "known_error": "These runs use's own PAW data, which differ from the ground state's."}, "notes": ["The gradients are for atoms at rest. Vzz is the tensor's principal value of largest size. A coupling is the size of eQVzz/h, for the isotope's tabulated quadrupole moment Q (Stone, IAEA, INDC(NDS)-0833, 2021). A site's number counts its element's sites in the structure's order.", "Spin–orbit coupling is left out, which can move the gradients at and beside Pt. In our tests it moved some heavy elements' by next to nothing, and Bi's in Bi₂Se₃ by over half.", "We haven't compared a gradient at Pt with measurement, so the known error doesn't cover it."], "caution": "Some of these results are doubtful; see the notes after them.", "values": {"sites": {"Y1": {"Vzz_1e21_V_per_m2": 0.27, "asymmetry": 0.44}, "Y2": {"Vzz_1e21_V_per_m2": 1.8, "asymmetry": 0.01}, "Pd": {"Vzz_1e21_V_per_m2": -6.79, "asymmetry": 0.28, "isotope": "105Pd", "quadrupole_coupling_size_MHz": 108, "highest_NQR_line_MHz": 32.0}, "Pt": {"Vzz_1e21_V_per_m2": -14.9, "asymmetry": 0.85, "Vzz_axis": "along b"}}}, "structure": {"cell": {"a": 5.577, "b": 4.504, "c": 7.511, "beta": 109.75}, "sites": [["Y", "2e", 0.2223, 0.25, 0.4338], ["Y", "2e", 0.2287, 0.25, 0.9284], ["Pd", "2e", 0.6771, 0.25, 0.7942], ["Pt", "2e", 0.6676, 0.25, 0.2924]], "relaxed_in": "r²SCAN", "starting_structure": "a calculated one from the Open Quantum Materials Database"}, "ground_state": {"method": "r²SCAN", "program": "our DFT code", "energy_above_hull_meV_per_atom": 0, "magnetic_order": "none"}, "notes_on_the_results": {"notes": ["By Löwdin's projections in our DFT code, Pt's d orbitals hold 9.07 electrons, and dxy + dx²−y² − (dxz + dyz)/2 − dz² is +0.02, with z along the axis of Vzz. These counts move charge from anions to cations, so they compare only between sites with like neighbours, and to about 0.03 electron. A positive imbalance makes Vzz more positive, but uneven p orbitals, which aren't counted, often outweigh it.", "The gradient at Pd and Pt is what is left of large parts that cancel. In our repeats of gradients over 0.3 × 10²¹ V/m² that passed our other checks, our DFT code's and VASP's sizes differed by over a quarter at 3 of 36 sites of Pd.", "At Y1, Y2 and Pd, a coarser mesh of k-points may change the gradient by up to a quarter, or by 0.04 × 10²¹ V/m² where it is small.", "Where the asymmetry is near 1, Vzz's sign and axis say little."]}, "run_times": {"this_property": ["Our DFT code, r²SCAN single point with electric field gradients (8 atoms, 2,288 k-points): 81 s on 16 vCPUs (Intel Xeon).", "Our DFT code, r²SCAN single point with electric field gradients on a coarser k-mesh as a check (8 atoms, 1,080 k-points): 2.2 min on 4 vCPUs (Intel Xeon).", "Our DFT code, r²SCAN single point (8 atoms, 490 k-points): 15 s on 16 vCPUs (AMD EPYC).", "Together these used 34 vCPU-minutes."]}}